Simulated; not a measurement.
{"formula": "Y2TiPd3Ga4", "space_group": "P-4m2", "property": "orbital make-up of the electronic states", "method": {"name": "r²SCAN, with Löwdin's projections of the states", "program": "our DFT code", "known_error": "In our tests on 61 crystals, our DFT code and VASP agreed within 0.05 eV on a centre and 1 point on a share nine times in ten, but another choice of orbitals often changes a share by 10 to 60% of itself, and typically moves a centre by 0.1 eV, or by 0.3 for an early metal's d and 0.7 for a metal's p."}, "notes": ["Our DFT code projects the states on free atoms' orbitals, made orthogonal by Löwdin's method, and our own script averages over energy, so counts and shares are approximate.", "A shell's centre is the mean energy of the middle 80% of its filled states, over all its element's atoms, and its marks are the means around their 10% and 90% points. Its count includes its share of the bonds, so a formally empty shell has one too.", "Energies are from the Fermi level, and states are counted down to −12 eV, or −17 for Y 4d, Ti 3d, Ga 4s and Ga 4p. A shell may have gaps between its marks, so its centre is a mean and needn't be a level. Weight in a distant band can pull a mark far out, and the centre too.", "Densities of states are of both spins, and are converged to about 5%, except beside narrow peaks and in dips. Those at the Fermi level are averaged over about 0.1 eV, so beside a steep edge they take in its tail.", "The rest of the states lies in shells that aren't named, such as most elements' outer s, or in no orbital, as between the atoms. Most metals' empty p shells aren't projected on, so their neighbours' counts and shares take in part of that weight.", "The d shell of Y is wide enough to take in part of the neighbours' states, so its weight in the filled states and at the Fermi level can be too high."], "values": {"filled_shells": {"Y 4d": {"electrons_per_atom": 1.9, "centre_eV": -2.21, "lower_mark_eV": -6.3, "upper_mark_eV": -0.3}, "Ti 3d": {"electrons_per_atom": 2.8, "centre_eV": -1.3, "lower_mark_eV": -4.5, "upper_mark_eV": -0.2}, "Pd 4d": {"electrons_per_atom": 9.2, "centre_eV": -3.61, "lower_mark_eV": -4.8, "upper_mark_eV": -2.2}, "Ga 4s": {"electrons_per_atom": 1.2, "centre_eV": -6.63, "lower_mark_eV": -8.8, "upper_mark_eV": -1.9}, "Ga 4p": {"electrons_per_atom": 2.3, "centre_eV": -2.65, "lower_mark_eV": -6.1, "upper_mark_eV": -0.4}}, "states_at_the_fermi_level_per_eV_per_atom": 0.62, "mean_states_per_eV_per_atom_in_ranges_from_the_fermi_level": {"−1.5 to 0 eV": 0.64, "−0.3 to 0 eV": 0.68, "0 to 0.3 eV": 0.62, "0 to 1.5 eV": 0.59}, "shares_at_the_fermi_level_percent": {"Ga 4p": 32, "Ti 3d": 25, "Y 4d": 20, "Pd 4d": 14, "Ga 4s": 3, "the rest": 6}, "states_at_the_fermi_level_per_eV_per_atom_of_its_element": {"Y 4d": 0.62, "Ti 3d": 1.52, "Pd 4d": 0.29, "Ga 4s": 0.052, "Ga 4p": 0.5}}, "structure": {"cell": {"a": 4.071, "c": 11.209}, "sites": [["Y", "2g", 0, 0.5, 0.2494], ["Ti", "1a", 0, 0, 0], ["Pd", "1b", 0.5, 0.5, 0], ["Pd", "2g", 0, 0.5, 0.6336], ["Ga", "1c", 0.5, 0.5, 0.5], ["Ga", "1d", 0, 0, 0.5], ["Ga", "2g", 0, 0.5, 0.8541]], "relaxed_in": "r²SCAN", "starting_structure": "a calculated one from the Alexandria database"}, "ground_state": {"method": "r²SCAN", "program": "our DFT code", "energy_above_hull_meV_per_atom": 87, "magnetic_order": "none"}, "notes_on_the_results": {"notes": ["Within 1.5 eV of the Fermi level the density of states, per eV and atom and averaged over about 0.1 eV, is highest (0.72) at +1.10 eV. Within 1.5 eV of the Fermi level it is lowest (0.44) at +0.50 eV."]}, "run_times": {"this_property": ["Our DFT code, r²SCAN single point with density of states (10 atoms, 324 k-points, 1,536-point k-mesh for the density of states): 22 s on 16 vCPUs (AMD EPYC)."]}}